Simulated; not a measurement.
{"formula": "Ag2SeO3", "space_group": "P2_1/c", "property": "effective masses", "method": {"name": "r²SCAN without spin–orbit coupling or phonons, as the bare bands' conductivity masses, averaged over each edge's carriers at 300 K", "program": "The DFT code and BoltzTraP2 26.3.1", "known_error": "We have no test on bands as narrow as its holes', whose masses depend strongly on the functional, and whose real carriers often hop as small polarons, while in our tests the electrons' masses of 12 semiconductors were 8% off HSE06's."}, "notes": ["A carrier's mass is the harmonic mean over directions.", "The distance to the next band is the least at one k-point, among the states within 0.1 eV of the edge.", "Coordinates of k are in the reciprocal axes of the conventional cell.", "The remaining notes are on the crystal's structure and ground state.", "r²SCAN puts Cu's and Ag's filled d levels too high, so such a compound's gap is typically 0.8 to 1.5 eV too narrow, and can close."], "values": {"electron_mass_mₑ": 0.95, "electron_masses_by_direction_mₑ": {"along b": 0.81, "at 13° from [101]": 0.88, "at 7° from [10−1]": 1.3}, "electron_density_of_states_mass_mₑ": 0.96, "effective_density_of_conduction_states_at_300_K_per_cm3": 2.3e+19, "conduction_bottom_at": "Γ", "distance_to_the_next_conduction_band_eV": 0.58, "hole_mass_mₑ": 3.8, "hole_masses_by_direction_mₑ": {"at 3° from a": 2.2, "along b": 4.9, "at 3° from the normal to the ab plane": 8.5}, "hole_density_of_states_mass_mₑ": 8.8, "effective_density_of_valence_states_at_300_K_per_cm3": 6.6e+20, "valence_top_at": "near k = (0.47, 0.28, −0.29)", "distance_to_the_next_valence_band_eV": 0.0}, "structure": {"cell": {"a": 4.821, "b": 10.358, "c": 6.986, "beta": 89.7}, "sites": [["Ag", "4e", 0.2293, 0.0848, 0.1271], ["Ag", "4e", 0.2217, 0.7492, 0.0965], ["Se", "4e", 0.2515, 0.0924, 0.6578], ["O", "4e", 0.1034, 0.6064, 0.8557], ["O", "4e", 0.2739, 0.5347, 0.313], ["O", "4e", 0.3124, 0.2186, 0.812]], "relaxed_in": "r²SCAN", "starting_structure": "a calculated one from the Materials Project"}, "ground_state": {"method": "r²SCAN", "program": "dft", "energy_above_hull_meV_per_atom": 0, "magnetic_order": "none"}, "run_times": {"this_property": ["r²SCAN single point with band energies, 6 runs (24 atoms, 36 k-points): from 10 s (bands at 43 k-points) to 39 s (bands at 320 k-points) on 16 vCPUs (AMD EPYC), summing to 2.6 min.", "r²SCAN single point with band energies (24 atoms, 36 k-points, bands at 1 k-point): 14 s on 4 vCPUs (AMD EPYC).", "BoltzTraP2, band interpolation and Boltzmann transport (24 atoms, 10 bands, 603 irreducible k-points): 27 s on 4 vCPUs (AMD EPYC).", "Together these used 44 vCPU-minutes."]}}